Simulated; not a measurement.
{"formula": "Fe19GaN5", "space_group": "P4/m", "property": "electric field gradients and quadrupole couplings", "method": {"name": "r²SCAN", "program": "dft", "known_error": "In our tests on 74 crystals, none a known magnet or with a U, 83 quadrupole couplings lay typically 10% from the measured ones, but small ones can be far off, and in four salts with nearly degenerate d orbitals Fe's Mössbauer splittings were mostly 1.6 to 3 times too large."}, "notes": ["The gradients are for atoms at rest. Vzz is the tensor's principal value of largest size. A coupling is the size of eQVzz/h, for the isotope's tabulated quadrupole moment Q (Stone, IAEA, INDC(NDS)-0833, 2021). A site's number counts its element's sites in the structure's order.", "The gradients are those of the magnetic state, whose order, uneven filling of the orbitals or slight distortion can give a site a gradient or an asymmetry that the structure's symmetry forbids. Where it makes a site's atoms differ, the largest is given. An NQR line leaves out the hyperfine field of that order, which would split it.", "The remaining notes are on the crystal's structure and ground state.", "r²SCAN can give a metal moments that are too large, or that the real one lacks, and can choose the wrong order."], "caution": "Some of these results are doubtful; see the notes after them.", "values": {"sites": {"Fe1": {"Vzz_1e21_V_per_m2": -4.36, "asymmetry": 0.0}, "Fe2": {"Vzz_1e21_V_per_m2": -4.86, "asymmetry": 0.0}, "Fe3": {"Vzz_1e21_V_per_m2": 0.63, "asymmetry": 0.76}, "Fe4": {"Vzz_1e21_V_per_m2": -4.82, "asymmetry": 0.19}, "Fe5": {"Vzz_1e21_V_per_m2": -4.77, "asymmetry": 0.01}, "Fe6": {"Vzz_1e21_V_per_m2": -5.48, "asymmetry": 0.05}, "Ga": {"Vzz_1e21_V_per_m2": 0.05, "asymmetry": 0.0, "Vzz_axis": "along c", "isotope": "69Ga", "quadrupole_coupling_size_MHz": 0.211, "highest_NQR_line_MHz": 0.106}, "N1": {"Vzz_1e21_V_per_m2": 0.1, "asymmetry": 0.0, "isotope": "14N", "quadrupole_coupling_size_MHz": 0.047, "highest_NQR_line_MHz": 0.035}, "N2": {"Vzz_1e21_V_per_m2": -0.18, "asymmetry": 0.16, "isotope": "14N", "quadrupole_coupling_size_MHz": 0.087, "highest_NQR_line_MHz": 0.069}}}, "structure": {"cell": {"a": 8.48, "c": 3.802}, "sites": [["Fe", "1a", 0, 0, 0], ["Fe", "2f", 0, 0.5, 0.5], ["Fe", "4j", 0.0978, 0.3008, 0], ["Fe", "4j", 0.2005, 0.6006, 0], ["Fe", "4k", 0.1024, 0.8011, 0.5], ["Fe", "4k", 0.2998, 0.4, 0.5], ["Ga", "1c", 0.5, 0.5, 0], ["N", "1b", 0, 0, 0.5], ["N", "4k", 0.1999, 0.6, 0.5]], "relaxed_in": "r²SCAN", "starting_structure": "a calculated one from the Alexandria database"}, "ground_state": {"method": "r²SCAN", "program": "dft", "energy_above_hull_meV_per_atom": 58, "magnetic_order": "ferromagnetic"}, "notes_on_the_results": {"notes": ["At Ga, a coarser mesh of k-points changes the gradient by 39%.", "By Löwdin's projections, Ga's p orbital along the axis of Vzz holds 0.93 electrons, and the two across it 0.97 each on average. These counts move charge from anions to cations, so they compare only between sites with like neighbours, and to about 0.03 electron. In our tests an imbalance of under 0.2 electron followed the gradient poorly.", "At Fe1, Fe2, Fe3, Fe4, Fe5, Fe6, N1 and N2, a coarser mesh of k-points may change the gradient by up to a quarter, or by 0.04 × 10²¹ V/m² where it is small."]}, "run_times": {"this_property": ["r²SCAN single point with electric field gradients, 2 runs (25 atoms, spin-polarised): 98 s (192 k-points) and 3.2 min (350 k-points) on 16 vCPUs (Intel Xeon).", "r²SCAN single point (25 atoms, 324 k-points, spin-polarised): 2.4 min on 16 vCPUs (Intel Xeon).", "Together these used 1.9 vCPU-hours."]}}